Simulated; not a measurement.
{"step": "SiN(C(CH3)(NCH3))(CH3)* → Me-amd* + Si*", "abbreviations": {"Me-amd": "N,N'-dimethylacetamidinate, C4H9N2"}, "face": "Ru(0001)", "about": "Part of a network of reactions for the thermal atomic layer deposition of Ru on itself. The slab was cut from the crystal at rev-vdW-DF2's lattice (a = 2.711, c = 4.276 Å), and is 6.4 Å thick, with its lowest 50% of atoms held. In rev-vdW-DF2's tests of this slab with Cl, CO and an adatom, a finer k-mesh than the energies' moved an energy of adsorption by up to 0.01 eV (0.5%), a wider cell (where the site was the same) by 0.01 eV (0.6%), and more held layers by 0.07 eV (3.3%), where the percentages are of those energies' mean size.", "method": "Plane-wave PAW DFT in our DFT code. rev-vdW-DF2 made the structures and vibrations, from starts that learned potentials proposed, and r²SCAN+rVV10, optB88-vdW and RPBE are single points on those structures. optB88-vdW is close kin to rev-vdW-DF2, so their agreement shows little, and RPBE has no dispersion, so it binds large fragments too weakly. A star marks what is adsorbed. Each fragment is alone in its cell on a clean face, where a film that grows is crowded and rough. Energies are electronic, with no zero-point energy unless they say so. The slab is Ru64, with its lowest 32 atoms held, in a cell of 1.02 nm² by 25 Å, with a dipole correction. Its k-mesh is 2×2 shifted for structures and 3×3 shifted for energies, which are extrapolated from a Gaussian smearing of 0.2 eV. Each energy had a search for lower electronic states. rev-vdW-DF2's also tested for a magnet, and the other methods have spin only where it found one. Wavenumbers are with the slab held still, so by the reduced mass the stretch of a bond to one of its atoms is too low, by up to about half where that atom is much the lighter. Reactants and products are each at their lowest found, and apart, from runs that aren't among those timed here. Atoms count as bonded within 1.22 times the sum of their covalent radii plus 0.1 Å, and hollows of different stacking aren't told apart.", "search": "The learned potential PET-MAD began 18 scans and 40 guesses with the bonds half made, and refined the lowest, which it also tried at 24 other places. Another learned potential climbed from 32 copies of the lowest tops. DFT tried 3 of the lowest paths, and a lower one may exist. Moves between sites and conformers are taken to be faster than the step. One calculator jumped between all these structures, which is the likely cause of any warning on its trajectory's energy.", "known_errors": ["Against 15 barriers of small molecules on Ru, Rh, Ir and NiAl, derived from measurements (three are those of functionals that match molecular beams, one of them RPBE), the mean absolute error was 0.41 eV (46% of the mean size) in rev-vdW-DF2, 0.50 (55%) in r²SCAN+rVV10, 0.35 (39%) in optB88-vdW and 0.16 (18%) in RPBE. On average rev-vdW-DF2 put the 7 from the gas 0.56 eV (77%) too low, the 5 splittings on the surface 0.29 eV (31%) too low and the 3 recombinations 0.28 eV (22%) too high. In rev-vdW-DF2, 29 differences between them of over 0.2 eV (0.87 on average) were 58% off, and 86% had the right sign. So rev-vdW-DF2 missed our pass mark (0.2 eV and 25%, with differences under 50% off and 85% right in sign). RPBE met it. Trends between faces are barely tested. No measured case had a halogen, a precursor or a large ligand, or was on Mo or a silicide.", "A random 162 steps were searched again on PET-MAD alone, about three times as hard and from another seed. In rev-vdW-DF2 its top was over 0.1 eV lower (about 14% of a typical barrier) in 24, and that much higher in 11. Only 10 of the lower ones were converged saddles that lead to the products, and those were at most 0.5 eV lower.", "As a test of the program alone, VASP made r²SCAN+rVV10 single points on the same structures for 1099 steps of smaller fragments without spin. Its barriers differed from our DFT code's by a mean 0.004 eV (0.6% of their mean size), and by at most 0.03."], "outcome": "The top is a saddle that was converged on DFT's forces, with a negative curvature along its mode. DFT relaxations from its two sides gave the structures before and after it. Those could stop at 0.05 eV/Å, so either may be a shelf and no true minimum.", "top_above_the_reactants_eV": {"rev-vdW-DF2": 0.33, "r²SCAN+rVV10": 0.42, "optB88-vdW": 0.23, "RPBE": 0.08, "range": "0.34 eV, 128% of their mean size (0.19 eV without RPBE)"}, "reaction_energy_eV": {"rev-vdW-DF2": -0.19, "r²SCAN+rVV10": -0.23, "optB88-vdW": -0.24, "RPBE": -0.38, "range": "0.19 eV, 73% of their mean size (0.05 eV without RPBE)", "signs": "agree"}, "rates": {"about": "By transition-state theory, at kT/h over the highest in free energy of the top and the two sides, with no tunnelling, diffusion or count of equivalent paths. Where two fragments meet, a constant is per site, and is to be multiplied by both coverages. The adsorbate's atoms vibrate harmonically on a rigid slab, with imaginary modes and those under 50 cm⁻¹ raised to that, which understates the entropy of what is loosely bound.", "°C": [200, 300, 400], "forward": {"rev-vdW-DF2_zero_point_change_to_the_top_eV": -0.01, "rev-vdW-DF2_prefactor_over_the_top_at_300_°C_per_s": "5.3e+13", "log10_rate_constant_per_s": {"rev-vdW-DF2": [10.2, 10.8, 11.3], "r²SCAN+rVV10": [9.3, 10.1, 10.7], "optB88-vdW": [11.3, 11.7, 12.1], "RPBE": [12.9, 13.1, 13.1], "range": [3.6, 3.0, 2.4], "range_without_RPBE": [2.0, 1.6, 1.4]}}, "backward": {"rev-vdW-DF2_zero_point_change_to_the_top_eV": 0.0, "rev-vdW-DF2_prefactor_over_the_top_at_300_°C_per_s": "4.0e+12", "log10_rate_constant_per_s": {"rev-vdW-DF2": [7.0, 8.0, 8.7], "r²SCAN+rVV10": [5.7, 6.9, 7.8], "optB88-vdW": [7.5, 8.4, 9.0], "RPBE": [7.7, 8.6, 9.1], "range": [2.0, 1.7, 1.3], "range_without_RPBE": [1.8, 1.5, 1.2]}}}, "in_rev-vdW-DF2": {"apart": {"SiN(C(CH3)(NCH3))(CH3)*": "N to 2 Ru; C to 1 Ru; N to 1 Ru; Si to 3 Ru", "Me-amd*": "N to 2 Ru; N to 1 Ru", "Si*": "Si to 3 Ru"}, "along_the_path": {"before": {"eV_against_the_top_on_the_structures_mesh": -0.22, "parting_N11–Si16_Å": 1.95, "bonded": "N to 1 Ru (×2); Si to 3 Ru"}, "top": {"eV_against_the_top_on_the_structures_mesh": 0.0, "parting_N11–Si16_Å": 2.76, "bonded": "N to 1 Ru (×2); Si to 4 Ru"}, "after": {"eV_against_the_top_on_the_structures_mesh": -0.13, "parting_N11–Si16_Å": 3.46, "bonded": "N to 1 Ru (×2); Si to 3 Ru"}}, "at_the_top": {"bonds_to_the_slab_Å": {"N5–Ru(s)": [2.08], "N11–Ru(s)": [2.1], "Si16–Ru(s)": [2.31, 2.31, 2.9, 3.02]}, "own_bonds_Å": {"C1–N5": 1.47, "N5–C6": 1.33, "C6–C7": 1.51, "C6–N11": 1.35, "N11–C12": 1.47}, "bader_charge_e": 0.12, "bader_charges_e": {"C1": 0.32, "N5": -1.08, "C6": 1.0, "C7": 0.01, "N11": -1.09, "C12": 0.31, "Si16": 0.5}, "work_function_eV": {"clean": 5.3, "with_it": 3.99}, "d_band_centre_of_the_bonded_atoms_when_clean_eV": -1.46, "largest_move_of_a_slab_atom_Å": 0.12, "wavenumbers_cm-1": "89i 40 71 100 111 121 180 204 228 244 251 258 292 327 374 447 519 535 619 808 955 999 1018 1064 1073 1090 1119 1125 1342 1351 1365 1392 1401 1416 1418 1421 1431 1459 1468 2863 2880 2922 2938 2943 2968 2976 3026 3068", "structure_Å": "C1 0.00 0.00 2.89; H2 -0.12 -0.57 3.82; H3 0.76 -0.53 2.29; H4 0.40 1.00 3.12; N5 -1.25 0.07 2.12; C6 -2.38 0.32 2.79; C7 -2.33 0.73 4.24; H8 -2.52 -0.13 4.90; H9 -3.10 1.49 4.44; H10 -1.36 1.16 4.50; N11 -3.57 0.21 2.16; C12 -4.78 0.51 2.94; H13 -5.64 0.05 2.42; H14 -4.74 0.09 3.95; H15 -4.97 1.59 2.99; Si16 -3.79 -2.52 1.84; Ru(s) -1.09 -0.06 0.05; Ru(s) -3.79 -0.05 0.09; Ru(s) -2.35 -2.49 0.03; Ru(s) -3.80 -4.79 0.03; Ru(s) -5.26 -2.47 0.05"}}, "run_times": ["a search for a fragment's poses with the learned potential PET-MAD (80 atoms): 416 s on 16 vCPUs (AMD EPYC).", "a search for a step's saddles with the learned potential PET-MAD (80 atoms): 403 s on 16 vCPUs (AMD EPYC).", "rev-vdW-DF2 search for a saddle and its ends in our DFT code, with the learned potential PET-MAD choosing the steps (80 atoms): 798 s on 16 vCPUs (AMD EPYC).", "rev-vdW-DF2 relaxation of a slab in our DFT code (64 atoms): 29 s on 16 vCPUs (AMD EPYC).", "rev-vdW-DF2 single point on a slab in our DFT code, with a search for lower electronic states, 3 runs (64 to 80 atoms): 18 to 319 s each on 16 vCPUs (AMD EPYC).", "r²SCAN+rVV10 single point on a slab in our DFT code, with a search for lower electronic states, 2 runs (64 to 80 atoms): 115 to 129 s each on 16 vCPUs (AMD EPYC).", "optB88-vdW single point on a slab in our DFT code, with a search for lower electronic states, 2 runs (64 to 80 atoms): 35 to 46 s each on 16 vCPUs (AMD EPYC).", "RPBE single point on a slab in our DFT code, with a search for lower electronic states, 2 runs (64 to 80 atoms): 31 to 41 s each on 16 vCPUs (AMD EPYC).", "searches for saddles and their ends with a learned potential, and not DFT (80 atoms): 24 s on one shared H100.", "rev-vdW-DF2 force constants of an adsorbate by finite differences in our DFT code, 3 runs (80 atoms): 447 to 682 s each on 16 vCPUs (AMD EPYC)."]}